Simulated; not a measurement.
{"formula": "Ca6VO8", "space_group": "I4/mmm", "property": "infrared spectrum", "method": {"name": "PBEsol+U (U = 2.4 eV on V), from the harmonic vibrations at Γ and the Born charges", "program": "dft", "known_error": "In our tests of r²SCAN on 200 measured infrared and Raman lines of 41 crystals, half of the frequencies were within 1.6% and nine in ten within 7%, soft ones worst, but no intensity was compared with a measurement; none of those tests was in PBEsol+U."}, "notes": ["The magnetic order has less symmetry than the atoms, and the modes are averaged over its domains, so any splitting that it causes is left out.", "The lines are at their harmonic, transverse frequencies, and a negative one is imaginary. Stability away from Γ wasn't calculated. Only some are described one by one, mostly the strongest. Intensities are areas, averaged over directions and for a mole of the formula as it's written. A relative one has the largest as 100, and is null where symmetry forbids the line. Brackets give the direction of the field that is absorbed. Only the main shares of the kinetic energy are given. A line with no motion named may still stretch bonds.", "The remaining notes are on the crystal's structure and ground state.", "r²SCAN+U can choose the wrong magnetic order, or give one to a crystal that really has none.", "A U can give moments to a compound with one d electron that really has none, as it does the metal SrVO₃, and VO₂, whose ions really pair.", "With a U, an order of the d orbitals can distort a crystal far more than it really does."], "caution": "The crystal's structure or ground state is in some doubt; see the notes after the results.", "structure": {"cell": {"a": 6.633, "c": 9.419}, "sites": [["Ca", "4c", 0, 0.5, 0], ["Ca", "8f", 0.25, 0.25, 0.25], ["V", "2a", 0, 0, 0], ["O", "4d", 0, 0.5, 0.25], ["O", "4e", 0, 0, 0.2148], ["O", "8h", 0.2104, 0.2104, 0]], "relaxed_in": "r²SCAN+U (U = 1 eV on V)", "starting_structure": "a calculated one from the Alexandria database"}, "values": {"infrared_active_lines": 15, "strongest_line_cm-1": null, "as_calculated_for_the_unstable_structure": {"strongest_line_cm-1": 249, "its_intensity_km_per_mol": 2820, "total_intensity_km_per_mol": 11759, "highest_polar_longitudinal_frequency_cm-1": 599, "lines": [{"frequency_cm-1": -309, "symmetry": "B2g", "relative_intensity": null, "raman_active": true, "kinetic_energy": "O 100%", "motion": "stretches V–O antisymmetrically"}, {"frequency_cm-1": 249, "symmetry": "Eu (⊥ c)", "relative_intensity": 100, "raman_active": false, "kinetic_energy": "Ca 51%, O 49%"}, {"frequency_cm-1": 249, "symmetry": "A2u (∥ c)", "relative_intensity": 42, "raman_active": false, "kinetic_energy": "Ca 54%, O 46%"}, {"frequency_cm-1": 300, "symmetry": "Eu (⊥ c)", "relative_intensity": 77, "raman_active": false, "kinetic_energy": "Ca 78%, O 22%"}, {"frequency_cm-1": 301, "symmetry": "A2u (∥ c)", "relative_intensity": 38, "raman_active": false, "kinetic_energy": "Ca 79%, O 21%"}, {"frequency_cm-1": 338, "symmetry": "A2u (∥ c)", "relative_intensity": 28, "raman_active": false, "kinetic_energy": "O 77%, Ca 23%"}, {"frequency_cm-1": 353, "symmetry": "Eu (⊥ c)", "relative_intensity": 51, "raman_active": false, "kinetic_energy": "O 76%, Ca 24%"}, {"frequency_cm-1": 417, "symmetry": "Eu (⊥ c)", "relative_intensity": 29, "raman_active": false, "kinetic_energy": "O 56%, Ca 25%, V 19%", "motion": "stretches V–O antisymmetrically"}, {"frequency_cm-1": 435, "symmetry": "Eu (⊥ c)", "relative_intensity": 17, "raman_active": false, "kinetic_energy": "O 65%, V 23%", "motion": "bends VO₆ groups"}, {"frequency_cm-1": 566, "symmetry": "A1g", "relative_intensity": null, "raman_active": true, "kinetic_energy": "O 100%", "motion": "stretches V–O symmetrically"}], "all_absorbing_lines_cm-1": [128, 189, 193, 200, 249, 249, 300, 301, 338, 339, 353, 398, 417, 435, 440], "their_relative_intensities": [0, 6, 0, 0, 100, 42, 77, 38, 28, 7, 51, 10, 29, 17, 12]}}, "ground_state": {"method": "r²SCAN+U", "program": "dft", "energy_above_hull_meV_per_atom": 27, "magnetic_order": "ferromagnetic", "kind_of_order_is_decided_in_this_method": false}, "notes_on_the_results": {"notes": ["Perturbation theory here doesn't take r²SCAN+U with spin, so the crystal was relaxed again in PBEsol+U, with a U of 2.4 eV on V. These results are for that crystal, and the structure that is given is the one from which it began. The new cell is 1.6% smaller, and its gap on the k-mesh is 1.03 eV.", "By symmetry, the optical modes are 2A1g + 2B1g + B2g + 3Eg, seen in Raman spectra alone; 6A2u + 9Eu, seen in infrared spectra alone; and A1u + A2g + 3B1u + 2B2u, seen in neither.", "No line or strength counts as a value, since the structure is unstable.", "The Born charges, as means over directions and each element's atoms, are 2.38 for Ca, 4.24 for V and −2.31 for O. A flat surface's strongest phonon polariton, at which the permittivity is −1, lies at 553 cm⁻¹.", "An imaginary frequency means that in PBEsol+U the crystal would distort along that vibration. Moving the atoms along the vibration at 309i cm⁻¹ would lower the space group to Fmmm.", "The remaining notes are on the crystal's structure and ground state.", "The crystal's structure is within 0.1 Å of space group Fm-3m.", "The crystal's relaxation began in space group Fm-3m with 15 atoms in the primitive cell, and didn't keep that symmetry.", "The magnetic order is undecided, since the lowest states are too close to rank with confidence.", "The gap depends on the order: in r²SCAN+U and on the same k-points, another state, with opposed spins and no net moment, has a gap that is 0.16 eV wider."]}, "run_times": {"this_property": ["PBEsol+U single point, 4 runs (15 atoms, spin-polarised): from 7 s (3×3×3 k-mesh, light settings) to 24 s (48 k-points) on 4 vCPUs (AMD EPYC), summing to 64 s.", "PBEsol+U search for the lowest filling of the orbitals, 2 runs (15 atoms, 16 k-points, spin-polarised, light settings): 9 to 86 s each on 4 vCPUs (AMD EPYC).", "PBEsol+U relaxation (15 atoms, 48 k-points, spin-polarised, 7 steps): 97 s on 4 vCPUs (AMD EPYC).", "PBEsol+U relaxation (15 atoms, 200 k-points, spin-polarised, 2 steps): 27 s on 16 vCPUs (AMD EPYC).", "PBEsol+U single point with band energies, 2 runs (15 atoms, 200 k-points, spin-polarised): 9 s (bands at 76 k-points) and 10 s (bands at 23 k-points) on 16 vCPUs (AMD EPYC).", "PBEsol+U single point with band energies (15 atoms, 200 k-points, bands at 19 k-points, spin-polarised): 63 s on 4 vCPUs (AMD EPYC).", "PBEsol+U DFPT Γ-point phonons, permittivity and Born charges with their ground state (15 atoms, 5×5×5 k-mesh, 6×6×6 k-mesh for the field's response in a reduced basis, spin-polarised): 3.7 min on 16 vCPUs (AMD EPYC).", "Together these used 93 vCPU-minutes."]}}